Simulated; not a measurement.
{"formula": "YRh2In", "space_group": "P4/mmm", "property": "Bader charges", "method": {"name": "r²SCAN, with Bader's analysis of the density", "program": "our DFT code", "known_error": "In our tests on over 100 crystals, our DFT code's and VASP's mean charges of an element differed by 0.01 e in the median, and by about 0.3 e at most, in perchlorates, where our DFT code's match a calculation with all the electrons."}, "notes": ["A Bader charge is not an oxidation state: in a salt it's usually smaller, and in an alloy it also counts how the atoms share the space.", "Our own script averages the atoms' charges, and gives any maximum of the density on a bond between two like atoms of a non-metal or metalloid to those atoms.", "Electrons between the atoms, as in an electride, count as an atom's unless the density has a maximum there."], "structure": {"cell": {"a": 3.352, "c": 6.455}, "sites": [["Y", "1a", 0, 0, 0], ["Rh", "2h", 0.5, 0.5, 0.2669], ["In", "1b", 0, 0, 0.5]], "relaxed_in": "r²SCAN", "starting_structure": "a calculated one from the Alexandria database"}, "values": {"mean_charges_e": {"Y": 1.61, "Rh": -1.08, "In": 0.54}, "mean_basin_volumes_Å3": {"Y": 14.0, "Rh": 21.2, "In": 16.2}}, "ground_state": {"method": "r²SCAN", "program": "our DFT code", "energy_above_hull_meV_per_atom": 96, "magnetic_order": "none"}, "notes_on_the_results": {"notes": ["The remaining notes are on the crystal's structure and ground state.", "The crystal lies 96 meV per atom above another structure of this formula, one from the Materials Project in space group Fm-3m."]}, "run_times": {"this_property": ["Our DFT code, r²SCAN single point with Bader charges (4 atoms, 2,744 k-points): 16 s on 4 vCPUs (Intel Xeon)."]}}